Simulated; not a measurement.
{"formula": "ZrTa2Ru3", "space_group": "P4/mmm", "property": "magnetic ground state among collinear orders", "method": {"name": "r²SCAN", "program": "dft", "known_error": "On metals with no moment on V to Ni or in an f shell in our tests, it told rightly whether a magnet has a net moment or is an antiferromagnet in 4 of 7, gave moments to 7 of 18 that have no magnetic order, and made weak magnets' moments several times too large. Its competing phases and elements may have used any of our builds. Put on one zero, their energies agreed within 0.13 meV per atom in nine of ten, but about one magnetic run in fifty ended in another state."}, "notes": ["The moments are spins alone, and a site's is that within a sphere whose radius is about 0.4 of its atom's shortest bond.", "A label such as Ru2 counts that element's sites, in the structure's order.", "The values with spin–orbit coupling rest on a further run, with no atom moved and the spins started along c. All the others leave it out."], "caution": "Some of these results are doubtful; see the notes after them.", "values": {"magnetic_order": "antiferromagnetic", "kind_of_order_is_decided_in_this_method": true, "net_moment_μB_per_formula_unit": 0.0, "site_moments_μB": {"Ru2": [0.21, -0.21]}, "with_spin_orbit": {"sizes_of_spin_moments_μB": {"Ru": {"from": 0.0, "to": 0.2}}}, "without_it_on_the_same_k_points": {"sizes_of_spin_moments_μB": {"Ru": {"from": 0.0, "to": 0.21}}}, "list_of_orders": [{"order": "the ground state's order (spins opposed in none of the Ru2–Ru2 pairs at 3.11 Å, none at 6.22 Å and all at 6.26 Å)", "energy_meV_per_magnetic_atom": -3.6}, {"order": "spins opposed in all of the Ru2–Ru2 pairs at 3.11 Å, none at 6.22 Å and all at 6.26 Å", "energy_meV_per_magnetic_atom": -2.5}, {"order": "parallel spins (0.1 μB on Ru)", "energy_meV_per_magnetic_atom": 0}, {"order": "no moments", "energy_meV_per_magnetic_atom": 1.5}]}, "structure": {"cell": {"a": 3.115, "c": 10.144}, "sites": [["Zr", "1a", 0, 0, 0], ["Ta", "2g", 0, 0, 0.3368], ["Ru", "1d", 0.5, 0.5, 0.5], ["Ru", "2h", 0.5, 0.5, 0.1914]], "relaxed_in": "r²SCAN", "starting_structure": "a calculated one from the Alexandria database"}, "ground_state": {"method": "r²SCAN", "program": "dft", "energy_above_hull_meV_per_atom": 46}, "notes_on_the_results": {"notes": ["By their coarse meshes of k-points, the list's energies can be several meV off.", "Spins are parallel out to 6.23 Å, and opposed in all of the Ru2–Ru2 pairs at 6.26 Å and in none at 6.96 Å. The spins form (001) layers 3.9 to 6.3 Å apart, two up and two down. Only some starts reach its moments, and DFT often gives such a metal moments that the real one lacks, so this one's may not be real.", "This is the lowest state found from 13 collinear starts. The list's distances and energies, per magnetic atom, are from rougher runs with fewer k-points, on the structure relaxed from parallel spins. With the two compared states relaxed and with the full k-points, this state lies 5.4 meV per magnetic atom below parallel spins. The atoms that count as magnetic here are 2/3 of the Ru."]}}